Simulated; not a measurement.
{"formula": "ScCo6Ge6", "space_group": "P-62m", "property": "phonon-limited electrical resistivity", "method": {"name": "An attempt at harmonic phonons and their coupling to the electrons by linear response in r²SCAN, without spin–orbit coupling, and then at the Boltzmann equation, whose result our own script scales to the converged plasma energy", "program": "dft", "known_error": "In our tests it gave 0.35 to 1.6 times the measured resistivities of 37 compounds, and typically 0.85 times."}, "notes": ["The DFT code relaxed the crystal again in r²SCAN, where its volume is the same. Linear response gave its harmonic phonons and their coupling to the electrons, on a mesh that stands for a supercell 15 Å wide. The electrons' smearing of 0.4 eV, with which the phonons were calculated, can hide a weak charge-density wave. For the sums over the Fermi surface, the phonons and their coupling were interpolated onto a much denser mesh.", "The remaining notes are on the crystal's structure and ground state.", "r²SCAN puts the magnetic metals Cr, Fe and Co too low in energy beside many of their compounds, so one that has been made can seem unstable, most of all where that element is among its competing phases."], "caution": "Some of these results are doubtful; see the notes after them.", "values": {"resistivity_300K_microohm_cm": null}, "structure": {"cell": {"a": 5.004, "c": 7.693}, "sites": [["Sc", "1a", 0, 0, 0], ["Co", "6i", 0.4746, 0, 0.2495], ["Ge", "2c", "1/3", "2/3", 0], ["Ge", "2d", "1/3", "2/3", 0.5], ["Ge", "2e", 0, 0, 0.3407]], "relaxed_in": "r²SCAN", "starting_structure": "a calculated one from the Materials Project"}, "ground_state": {"method": "r²SCAN", "program": "dft", "energy_above_hull_meV_per_atom": 31, "magnetic_order": "antiferromagnetic"}, "notes_on_the_results": {"notes": ["No value is given. The ground state has moments, which a run in PBEsol didn't keep, and this calculation is of the crystal without them.", "The run's numbers follow all the same. They may be far off.", "By the Boltzmann equation, phonons give a perfect crystal 17.3 μΩ cm at 300 K, as the inverse of its mean conductivity. It is 72.8 in the plane of a and b, and 6.86 along c.", "Carriers, in r²SCAN: a plasma energy of 3.52 eV, 0.31 states per eV per atom at the Fermi level, and a root mean square speed of 0.44 × 10⁶ m/s. The plasma energy is a root mean square over directions. It is 1.92 in the plane of a and b, and 5.46 along c.", "Scattering: λ = 0.20, and λ_tr = 0.19 with each collision counted by how much it turns the current. Half of λ_tr comes from phonons under 16.7 meV. The lifetime, by Drude's formula, is 22.8 fs.", "In μΩ cm, the resistivity is 1207 λ_tr over the square of the plasma energy in eV, times 0.95 for how fully 300 K excites the phonons, and times 1.00 for the rest: the current favours the states that scatter least, and the bands change within kT of the Fermi level. With only the temperature and the phonons' excitation changed, as in Ziman's formula, it rises by 0.368% per K at 300 K, and falls to 2.51 μΩ cm at 77 K, where that formula errs high. Half of the resistivity at 77 K comes from phonons under 15.7 meV.", "The mean free path, weighted by the current, is 10.4 nm. A square wire 8 nm wide along c, the best of three directions at right angles, would have 11.0 μΩ cm, if its walls scatter every electron diffusely. Wires in other directions may differ: in our two tests on cubic metals, they gave up to 7% more in NiAl, and about twice as much in ReO₃.", "By Drude's formula, the resistivity is scaled from the plasma energy on the Fermi surface's mesh to the converged one. The mean free path isn't scaled, and its change with the mesh isn't given. With an eighth of the points on the mesh for the Fermi surface, the resistivity comes out 2% higher, and changes by up to 3% along single directions, and the wire's differs by 3%. The full mesh's density of states is within 3% of the converged one. The phonons' own mesh wasn't refined. At q = (0.5, 0, 0) and q = (0.5, 0, 0.5) in the reciprocal axes of the cell that is given, where a distortion would double the primitive cell, the phonons are merely interpolated, so an instability there could be missed.", "The remaining notes are on the crystal's structure and ground state.", "The crystal's relaxation began in space group P6/mmm with 13 atoms in the primitive cell, and didn't keep that symmetry.", "DFT often gives a metal weak moments that the real one lacks, so this one's may not be real."]}, "run_times": {"this_property": ["r²SCAN single point (13 atoms, 75 k-points): 9 s on 4 vCPUs (Intel Xeon).", "r²SCAN relaxation, 2 runs (13 atoms): 7 s (320 k-points, 5 steps) and 23 s (700 k-points, 3 steps) on 16 vCPUs.", "r²SCAN DFPT electron–phonon coupling with its ground state, Boltzmann resistivity and Eliashberg equations (13 atoms, 144 k-points, 18-point q-mesh, 3,888-point fine k- and q-mesh): 16 min on 60 vCPUs (Intel Xeon).", "Together these used 16 vCPU-hours."]}}